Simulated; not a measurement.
{"formula": "Y2PtAu", "space_group": "Fm-3m", "property": "optical response and colour of a metal", "method": {"name": "r²SCAN", "program": "dft", "known_error": "In our tests on 21 metals, its reflectance near 633 nm missed the measured one by 4 percentage points in the median, but by 19 to 28 in copper, TiN and AuAl₂, and in an earlier test by 38 in VN."}, "notes": ["The spectrum is that of independent particles, without local fields or spin–orbit coupling. The free electrons' damping isn't calculated, but taken as 0.1 eV. The transitions between bands are smeared by 0.1 eV, and their lifetimes, which would smooth peaks and dips, are left out.", "A reflectance is a flat surface's at normal incidence, and the colour is that of its mirror reflection in daylight. They and ε are means over polarisations. The film is free-standing and has that mean ε, and the sunlight is AM1.5G. The sphere is far smaller than the wavelength, and a value for a range is a mean over photon energy. The dip is the lowest clear local minimum from 390 to 750 nm, and its place is only rough.", "r²SCAN puts the filled d bands of Au too high, so any transitions from them begin too low, in a true metal by some tenths of an eV.", "The lowest plasmon is taken as the first energy at which ε₁ rises through zero with an ε₂ under 2, or under 5 if that zero is sharp. The strongest peak of energy loss can lie far higher. Over 8 eV ε₁ often grazes zero, so the plasmon can be many eV wide, and another zero could have counted. Its energy hasn't been tested against measurement."], "caution": "The crystal's structure or ground state is in some doubt; see the notes after the results.", "values": {"unscreened_plasma_energy_of_free_electrons_eV": 5.97, "lowest_plasmon_eV": 11.15, "interband_onset_eV": null, "reflectance_percent": {"450 nm": 29, "550 nm": 29, "633 nm": 50, "650 nm": 55}, "permittivity_at_633_nm": {"ε1": -3.3, "ε2": 4.9}, "dip_in_reflectance": {"wavelength_nm": 390, "reflectance_percent": 28}, "interband_ε2": {"0.5 eV": 39, "0.75 eV": 16, "1 eV": 11, "1.25 eV": 8.4, "1.5 eV": 5.3, "2 eV": 4.4, "3 eV": 6.4, "5 eV": 9.2}, "plasmonic_quality_−ε1/ε2_at_633_nm": 0.68, "colour_CIELAB": {"L*": 65, "a*": 14, "b*": 6, "C*": 15}, "sunlight_absorbed_by_an_opaque_piece_percent": 38, "daylight_through_a_10_nm_film_percent": 59, "absorption_of_a_small_sphere_in_water_um2_per_um3": {"400 to 700 nm": 30, "700 to 1350 nm": 6.8}, "mean_interband_ε2_from_800_to_2500_nm": 13}, "structure": {"cell": {"a": 7.065}, "sites": [["Y", "8c", 0.25, 0.25, 0.25], ["Pt", "4a", 0, 0, 0], ["Au", "4b", 0.5, 0.5, 0.5]], "relaxed_in": "r²SCAN", "starting_structure": "a calculated one from the Alexandria database"}, "ground_state": {"method": "r²SCAN", "program": "dft", "energy_above_hull_meV_per_atom": 71, "magnetic_order": "none"}, "notes_on_the_results": {"notes": ["The mean ε₁ first rises through zero at 2.20 eV, but with an ε₂ of 5.0 that is too damped to count as a plasmon. With such a loss a zero counts only if its width is under a fifth of its energy, and this one's width is 0.87 eV. The lowest zero that is sharp, or has little loss, is the plasmon at 11.15 eV.", "Up to 8 eV, the mean ε₂ of the transitions between bands has a local peak of 11 at 5.2 eV. It is already over 1 at 0.3 eV, the lowest energy that is looked at, so no onset is given. A clear window, in which it stays under 1 just above the plasmon, is looked for only where the plasmon lies under 5 eV.", "Between 0.5 and 5 eV, a small sphere of it in water absorbs with its most prominent peak at 2.00 eV, where its cross-section for each volume is 44 μm² per μm³ and ε is −2.8 + 4.8i. The sphere's plasmon needs ε₁ near −3.5 and a small ε₂.", "The remaining notes are on the crystal's structure and ground state.", "The crystal lies 71 meV per atom above another structure of this formula, one from Alexandria in space group P2_1/m."]}, "run_times": {"this_property": ["r²SCAN single point with independent-particle optics (4 atoms, 9×9×9 k-mesh, 72 bands, k·p interpolation between the k-points): 29 s on 4 vCPUs (Intel Xeon)."]}}